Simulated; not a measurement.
{"formula": "Sr3IrO6", "space_group": "P2_1/c", "property": "surface energy and band edges", "of": {"face": "(1 0 -1)", "termination": "O, with O at 0.36 Å and O at 0.76 Å beneath it as cut"}, "method": {"name": "r²SCAN on a slab, with HSE06 for the band edges that are marked so", "program": "dft", "known_error": "Magnets with a gap are untested, and on ten faces of other crystals ionisation energies were on average 0.8 eV too low in r²SCAN and 0.4 eV off in HSE06, and up to 1.7 and 1.1 too low."}, "notes": ["The slab was started in the crystal's magnetic order, and no other was tried at the face.", "The moments are sizes, for each element's outermost atoms, however deep those lie. Each is within a sphere whose radius is about 0.4 of its atom's shortest bond, so a change in that bond at the face changes the value by that alone.", "The cut breaks 15.8 Sr–O (2.45 to 2.80 Å) and 4.0 Ir–O (1.93 Å) bonds per nm², for the two new faces together.", "The slab's atoms weren't shaken in DFT, so any distortion that orders the orbitals at the face may have been missed. In our tests with a U on six faces whose ions have a choice of orbitals, shaking lowered two surface energies, by 12 and 23%.", "The slab is bare and stoichiometric. A learned potential (PET-OMat) chose its cut and starting positions, from which r²SCAN relaxed it, with its middle held. A reconstruction may have been missed.", "The remaining notes are on the crystal's structure and ground state.", "With spin–orbit coupling a gap in r²SCAN is usually too narrow, so it needn't be nearer the real one than the gap without.", "The magnetic orders were compared without spin–orbit coupling, which is strong on Ir, and can change which is lowest.", "r²SCAN can choose the wrong magnetic order, or give one to a crystal that really has none."], "caution": "Some of these results are doubtful; see the notes after them.", "values": {"surface_energy_J_per_m2": 1.2, "ionisation_energy_eV": 4.92, "electron_affinity_eV": 4.13, "ionisation_energy_hse06_eV": 5.92, "electron_affinity_hse06_eV": 3.96, "gap_at_face_eV": 0.78, "tensile_surface_stress_averaged_over_directions_N_per_m": 0.2, "outer_atoms_move_out_from_slab_middle_A": {"O": -0.31}, "moment_within_spheres_of_topmost_atoms_μB": {"Ir": 1.02}, "their_moment_within_spheres_in_the_crystal_μB": {"Ir": 1.19}}, "structure": {"cell": {"a": 5.817, "b": 6.055, "c": 10.133, "beta": 124.63}, "sites": [["Sr", "2a", 0, 0, 0], ["Sr", "4e", 0.263, 0.0536, 0.7477], ["Ir", "2d", 0.5, 0, 0.5], ["O", "4e", 0.1819, 0.0416, 0.2812], ["O", "4e", 0.2764, 0.6765, 0.0455], ["O", "4e", 0.3919, 0.2355, 0.0608]], "relaxed_in": "r²SCAN", "starting_structure": "a calculated one from the Open Quantum Materials Database", "slab": {"atoms": 60, "thickness_A": 17.5, "surface_cell": {"a": 6.05, "b": 8.34, "gamma": 90.0}}}, "ground_state": {"method": "r²SCAN", "program": "dft", "energy_above_hull_meV_per_atom": 14, "magnetic_order": "antiferromagnetic"}, "notes_on_the_results": {"notes": ["The surface stress isn't converged with thickness: a thinner slab gives 0.5 N/m.", "The values leave out spin–orbit coupling, which takes the crystal's gap from 0.78 to 0.66 eV, and can move both band edges.", "Another cut of this face gives 1.18 J/m².", "The remaining notes are on the crystal's structure and ground state.", "The crystal lies 14 meV per atom above another structure of this formula, one built by analogy with a form of Sr₃WO₆, in space group P1.", "Without a U, the gap in r²SCAN of a compound with moments on an open d shell can be several times too narrow."]}, "run_times": {"this_property": ["The learned potential PET-OMat, first guess at the structure, which DFT may not use (20 atoms): 10 s on 4 vCPUs (AMD EPYC).", "The learned potential PET-OMat, screening and relaxations of candidate slabs, 3 runs (at most 96 atoms): from 2.1 min (1 face) to 10 min (14 faces) on 16 vCPUs (AMD EPYC), summing to 15 min.", "r²SCAN single point, 16 runs (spin-polarised): from 20 s (20 atoms, 120 k-points) to 2.5 min (60 atoms, 25 k-points, cell with vacuum) on 16 vCPUs (AMD EPYC), summing to 21 min.", "r²SCAN single point, 2 runs (20 atoms, spin-polarised): 3 s (120 k-points) and 3 s (5×5×5 k-mesh) on one H100 GPU.", "r²SCAN single point (40 atoms, 25 k-points, spin-polarised, cell with vacuum): 7.6 min on 4 vCPUs (Intel Xeon Platinum 8259CL).", "r²SCAN relaxation in a fixed cell, 9 runs (spin-polarised, cell with vacuum): from 94 s (40 atoms, 12 k-points, 6 steps) to 3.4 min (60 atoms, 12 k-points, 8 steps) on 16 vCPUs, summing to 20 min.", "r²SCAN relaxation in a fixed cell (40 atoms, 12 k-points, spin-polarised, cell with vacuum, 6 steps): 6 s on one H100 GPU.", "r²SCAN single point with band energies, 7 runs (spin-polarised): from 10 s (20 atoms, 24 k-points, bands at 1 k-point) to 4.4 min (60 atoms, 25 k-points, bands at 29 k-points, cell with vacuum) on 16 vCPUs (AMD EPYC), summing to 19 min.", "HSE06 single point with band energies (20 atoms, 24 k-points, bands at 5 k-points, spin-polarised): 46 s on 16 vCPUs (AMD EPYC).", "HSE06 single point, 5 runs (40 atoms, spin-polarised, cell with vacuum): from 23 min to 30 min (both of those: 6 k-points) on 16 vCPUs (AMD EPYC), summing to 2.1 h.", "Together these used 54 vCPU-hours and 12 s of an H100.", "These runs were for 5 cuts of its faces together."]}}